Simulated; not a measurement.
{"formula": "Au2Zn8In", "space_group": "C2/m", "property": "optical response and colour of a metal", "method": {"name": "r²SCAN", "program": "dft", "known_error": "In our tests on 21 metals, its reflectance near 633 nm missed the measured one by 4 percentage points in the median, but by 19 to 28 in copper, TiN and AuAl₂, and in an earlier test by 38 in VN."}, "notes": ["The spectrum is that of independent particles, without local fields or spin–orbit coupling. The free electrons' damping isn't calculated, but taken as 0.1 eV. The transitions between bands are smeared by 0.1 eV, and their lifetimes, which would smooth peaks and dips, are left out.", "A reflectance is a flat surface's at normal incidence, and the colour is that of its mirror reflection in daylight. They and ε are means over polarisations. The film is free-standing and has that mean ε, and the sunlight is AM1.5G. The sphere is far smaller than the wavelength, and a value for a range is a mean over photon energy.", "The lowest plasmon is taken as the first energy at which ε₁ rises through zero with an ε₂ under 2, or under 5 if that zero is sharp. The strongest peak of energy loss can lie far higher. Over 8 eV ε₁ often grazes zero, so the plasmon can be many eV wide, and another zero could have counted. Its energy hasn't been tested against measurement."], "values": {"unscreened_plasma_energy_of_free_electrons_eV": 6.65, "least_unscreened_plasma_energy_over_polarisations_eV": 5.4, "polarisation_of_plasmon_and_onset": "in the direction in which the crystal conducts best", "lowest_plasmon_eV": 10.5, "interband_onset_eV": null, "reflectance_percent": {"450 nm": 79, "550 nm": 77, "633 nm": 77, "650 nm": 77}, "permittivity_at_633_nm": {"ε1": -24, "ε2": 27}, "interband_ε2": {"0.5 eV": 124, "0.75 eV": 86, "1 eV": 56, "1.25 eV": 48, "1.5 eV": 41, "2 eV": 26, "3 eV": 10, "5 eV": 2.4}, "plasmonic_quality_−ε1/ε2_at_633_nm": 0.89, "colour_CIELAB": {"L*": 90, "a*": 0, "b*": -1, "C*": 1}, "sunlight_absorbed_by_an_opaque_piece_percent": 21, "daylight_through_a_10_nm_film_percent": 13, "width_of_hyperbolic_range_eV": 0.0, "absorption_of_a_small_sphere_in_water_um2_per_um3": {"400 to 700 nm": 7.3, "700 to 1350 nm": 2.3}, "mean_interband_ε2_from_800_to_2500_nm": 67}, "structure": {"cell": {"a": 12.657, "b": 5.717, "c": 5.174, "beta": 99.56}, "sites": [["Au", "4i", 0.244, 0, 0.2854], ["Zn", "4i", 0.2484, 0, 0.7951], ["Zn", "4i", 0.4319, 0, 0.1413], ["Zn", "8j", 0.0924, 0.2533, 0.4387], ["In", "2a", 0, 0, 0]], "relaxed_in": "r²SCAN", "starting_structure": "a calculated one from the Alexandria database"}, "ground_state": {"method": "r²SCAN", "program": "dft", "energy_above_hull_meV_per_atom": 109, "magnetic_order": "none"}, "notes_on_the_results": {"notes": ["The free electrons' plasma energy is 6.65 eV (7.2 along b, 7.2 at 32° from c and 5.4 at 23° from a). The plasmon is given for light polarised in the direction in which the crystal conducts best. With the transitions between bands, the lowest plasmon lies at 10.50 eV, where that polarisation's ε₁ rises through zero and ε₂, with the free electrons' part, is 1.3.", "For light polarised in the direction in which the crystal conducts best, the ε₂ of the transitions between bands is already over 1 at 0.3 eV, the lowest energy that is looked at, so no onset is given. A clear window, in which it stays under 1 just above the plasmon, is looked for only where the plasmon lies under 5 eV.", "At 633 nm, by axis, ε is −32 + 25i nearly perpendicular to the ab plane, −31 + 22i along b and −8.8 + 33i at 7° from a. Depending on the polarisation, the reflectance runs from 67 to 82%, a contrast of 16 points by the unrounded values.", "The absorption of a small sphere of it in water has no strong, clear peak between 0.5 and 5 eV, but rises to 199 μm² per μm³ by 5 eV. The sphere's plasmon needs ε₁ near −3.5 and a small ε₂."]}, "run_times": {"this_property": ["r²SCAN single point with independent-particle optics (11 atoms, 360 k-points, 180-point k-mesh for the optics, 132 bands, k·p interpolation between the k-points): 34 s on 16 vCPUs (AMD EPYC)."]}}